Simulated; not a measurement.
{"formula": "YAg2O4", "space_group": "C2/c", "property": "electric field gradients and quadrupole couplings", "method": {"name": "r²SCAN", "program": "dft", "known_error": "In our tests on 74 crystals, none a known magnet or with a U, 83 quadrupole couplings lay typically 10% from the measured ones, but small ones can be far off, and in four salts with nearly degenerate d orbitals Fe's Mössbauer splittings were mostly 1.6 to 3 times too large."}, "notes": ["The gradients are for atoms at rest. Vzz is the tensor's principal value of largest size. A coupling is the size of eQVzz/h, for the isotope's tabulated quadrupole moment Q (Stone, IAEA, INDC(NDS)-0833, 2021). A site's number counts its element's sites in the structure's order.", "The gradients are those of the magnetic state, whose order, uneven filling of the orbitals or slight distortion can give a site a gradient or an asymmetry that the structure's symmetry forbids. Where it makes a site's atoms differ, the largest is given. An NQR line leaves out the hyperfine field of that order, which would split it.", "The remaining notes are on the crystal's structure and ground state.", "r²SCAN can choose the wrong magnetic order, or give one to a crystal that really has none."], "caution": "Some of these results are doubtful; see the notes after them.", "values": {"sites": {"Ag1": {"Vzz_1e21_V_per_m2": -6.93, "asymmetry": 0.84}, "Ag2": {"Vzz_1e21_V_per_m2": -3.59, "asymmetry": 0.73}, "Y": {"Vzz_1e21_V_per_m2": 1.1, "asymmetry": 0.8}, "O1": {"Vzz_1e21_V_per_m2": 9.48, "asymmetry": 0.97, "isotope": "17O", "quadrupole_coupling_size_MHz": 5.87, "highest_NQR_line_MHz": 1.56}, "O2": {"Vzz_1e21_V_per_m2": -9.66, "asymmetry": 0.91, "Vzz_axis": "at 89° to its shortest bond (to Ag)", "isotope": "17O", "quadrupole_coupling_size_MHz": 5.98, "highest_NQR_line_MHz": 1.6}}}, "structure": {"cell": {"a": 8.176, "b": 10.045, "c": 5.866, "beta": 133.07}, "sites": [["Ag", "4a", 0, 0, 0], ["Ag", "4c", 0.25, 0.25, 0], ["Y", "4e", 0, 0.3751, 0.25], ["O", "8f", 0.1686, 0.1838, 0.2335], ["O", "8f", 0.1842, 0.4288, 0.0798]], "relaxed_in": "r²SCAN", "starting_structure": "a calculated one from the Open Quantum Materials Database"}, "ground_state": {"method": "r²SCAN", "program": "dft", "energy_above_hull_meV_per_atom": 0, "magnetic_order": "antiferromagnetic"}, "notes_on_the_results": {"notes": ["By Löwdin's projections, O1's p orbital along the axis of Vzz holds 1.51 electrons, and the two across it 1.73 each on average; O2's p orbital along the axis of Vzz holds 1.81 electrons, and the two across it 1.59 each on average. These counts move charge from anions to cations, so they compare only between sites with like neighbours, and to about 0.03 electron. In our tests such counts followed large changes of a gradient, but not always those of about 10%.", "Where the asymmetry is near 1, Vzz's sign and axis say little.", "The remaining notes are on the crystal's structure and ground state.", "Without a U, the gap in r²SCAN of a compound with moments on an open d shell can be several times too narrow."]}, "run_times": {"this_property": ["r²SCAN single point with electric field gradients (28 atoms, 270 k-points, spin-polarised): 2.4 min on 16 vCPUs (AMD EPYC).", "r²SCAN single point (28 atoms, 270 k-points, spin-polarised): 2.0 min on 16 vCPUs (AMD EPYC).", "Together these used 71 vCPU-minutes."]}}